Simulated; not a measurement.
{"material": "amorphous Al₄₀Mg₃₁Si₂₉ oxide", "nominal_atomic_percent": {"Al": 16.06, "Mg": 12.45, "O": 59.84, "Si": 11.65}, "how_its_cells_were_made": "The learned potential PET-MAD-S 1.6 cooled 6 melts of about 100 atoms (starting temperature 3600 to 4200 K) at 80 to 91 K/ps, with its pressure corrected to DFT's, to 45% of their starting temperature, and then to 300 K in a few ps. VASP, in r²SCAN+rVV10 without spin, then relaxed each glass's atoms and volume at 0 K. Springs kept the hot anions from pairing. So fast a quench leaves more disorder than a real glass has, and the composition may really crystallise or unmix.", "cell": "Number 6 of 6. One cell's values scatter about the glass's.", "atoms_in_the_cell": {"Al": 16, "Mg": 12, "O": 60, "Si": 12}, "structure": {"method": "A learned potential's quench, last relaxed in r²SCAN+rVV10 by our DFT code.", "cubic_cell_side_angstrom": 10.367, "positions_angstrom": {"Al": [[3.1, 2.23, 3.14], [1.65, 6.49, 10.25], [9.05, 0.44, 2.2], [8.86, 0.81, 5.23], [2.34, 3.82, 8.29], [6.79, 4.15, 6.0], [4.86, 4.77, 3.67], [5.66, 3.25, 8.69], [8.45, 4.4, 8.66], [7.4, 5.58, 1.72], [2.65, 7.63, 4.87], [9.74, 5.25, 0.73], [7.3, 2.81, 3.42], [0.61, 6.05, 7.2], [8.32, 2.73, 0.32], [1.38, 3.45, 0.86]], "Mg": [[9.78, 4.01, 5.48], [2.82, 1.11, 6.47], [5.83, 7.17, 4.72], [0.99, 8.85, 6.62], [1.94, 0.3, 1.48], [8.84, 7.43, 5.27], [0.46, 5.91, 3.17], [3.99, 5.79, 6.56], [5.41, 3.24, 1.18], [5.19, 9.0, 6.91], [6.97, 8.69, 10.18], [4.16, 5.53, 9.47]], "O": [[1.74, 2.17, 2.01], [9.11, 1.0, 0.49], [10.19, 7.0, 0.09], [1.87, 5.6, 8.69], [7.63, 7.23, 8.95], [6.46, 4.46, 2.75], [9.06, 5.5, 2.34], [5.11, 6.72, 8.07], [8.07, 4.94, 0.13], [9.68, 9.59, 5.19], [0.32, 10.15, 2.65], [2.66, 2.41, 4.88], [9.72, 0.82, 8.24], [7.32, 0.57, 5.98], [4.07, 4.13, 7.86], [7.18, 5.09, 7.5], [5.15, 1.8, 9.61], [4.24, 7.82, 5.56], [1.82, 9.25, 4.73], [10.2, 7.9, 7.77], [8.12, 9.39, 1.99], [9.73, 5.88, 5.92], [8.91, 9.06, 9.64], [7.54, 2.9, 9.12], [5.83, 9.13, 3.23], [4.09, 3.54, 2.62], [2.51, 3.39, 9.97], [1.12, 5.23, 1.21], [6.92, 7.65, 6.45], [2.31, 6.92, 3.24], [5.53, 4.39, 10.05], [3.36, 4.95, 4.8], [5.59, 10.12, 0.89], [4.8, 6.45, 3.0], [9.6, 5.74, 8.55], [1.58, 4.35, 6.58], [9.99, 3.42, 0.37], [3.63, 8.64, 1.91], [7.24, 2.39, 1.65], [3.32, 6.35, 0.72], [10.25, 7.67, 3.74], [6.84, 7.3, 1.34], [1.62, 2.16, 7.75], [3.76, 0.64, 2.67], [4.7, 0.53, 6.27], [1.85, 7.04, 6.28], [3.33, 0.02, 10.05], [7.53, 7.38, 3.85], [6.07, 2.76, 6.87], [2.19, 8.05, 9.58], [5.64, 9.55, 8.81], [0.86, 4.21, 4.09], [2.26, 9.9, 7.63], [10.17, 1.79, 5.86], [9.59, 3.45, 7.61], [5.88, 2.14, 4.35], [8.58, 1.39, 3.57], [7.99, 3.59, 4.9], [5.7, 5.26, 5.26], [0.93, 10.25, 10.08]], "Si": [[2.1, 3.99, 5.07], [9.35, 7.37, 9.05], [7.16, 8.29, 2.62], [2.2, 9.56, 9.21], [9.72, 0.07, 9.66], [0.02, 2.08, 7.44], [3.54, 7.01, 2.17], [4.72, 9.78, 2.25], [4.94, 0.25, 9.8], [0.36, 9.15, 3.95], [6.69, 6.68, 7.72], [5.97, 1.45, 5.83]]}}, "density": {"method": "The volume that VASP's r²SCAN+rVV10 gave after the learned potential's quench.", "known_error": "It was 4% from the measured density (root mean square) in 45 oxide glasses and dense films.", "g_per_cm3": 3.01}, "thermal_conductivity": {"method": "Calculated by the harmonic theory of Allen and Feldman, in r²SCAN+rVV10 without spin, by our plane-wave PAW DFT code. That relaxed the cell's atoms again at its volume, to 0.003 eV/Å, and found its force constants by perturbation theory, at 500 eV and Γ. They were interpolated to 4×4×4 wavevectors, with the long-ranged forces of the Born charges. A mode's diffusivity sums its couplings to the others by the heat flux, and we gave that sum's delta function a Gaussian's standard deviation of 1.5 meV, which is four spacings of the lower half of the modes. The modes have Bose–Einstein statistics, and the structure is frozen at every temperature. Anharmonicity, the long free paths of sound waves, any electrons' heat and a film's interfaces are left out.", "known_error": "It usually reads low, and it failed its check on films. For about 55 bulk oxide glasses at room temperature, it gave a median 0.8 of the measured value, and 0.65 to 1.1 for eight in ten. About a quarter of those were measured as diffusivities, which we multiplied by our own heat capacities. For 19 oxide and nitride films the median was 0.8 too, but that range was 0.5 to 1.6, and it predicted the changes between one laboratory's films no better than assuming none. In–Zn and In–Ga–Zn oxides read 0.45 to 0.75, and no oxide of Hf or Zr could be checked. Other temperatures are nearly unchecked, and the cold values can be much lower still, as Si₃N₄'s was at 100 K.", "at_300_k_w_per_m_k": 1.3, "along_x_y_and_z_at_300_k_w_per_m_k": [1.35, 1.26, 1.3], "by_temperature_w_per_m_k": {"100 K": 0.558, "150 K": 0.844, "200 K": 1.05, "250 K": 1.2, "300 K": 1.3, "400 K": 1.43, "500 K": 1.51, "600 K": 1.56}}, "dielectric_response": {"method": "Perturbation theory in r²SCAN+rVV10 by our DFT code, on a shifted 2×2×2 mesh, with the ions' part from the harmonic modes at Γ. One soft mode can dominate that part in a cell.", "known_error": "These weren't themselves checked against measurements. In 356 oxide cells both constants were a median 2% above those of a method in VASP, whose static constant erred by about 25% against measured oxides. That one was 1.6 to 1.8 times too high for five of nine films with much La or Zr, and only 0.4 to 0.6 of the four highest measured constants, those of Nb₂O₅, SrTa₂O₆, LaLuO₃ and a bismuth borate.", "electronic_dielectric_constant": 2.71, "static_dielectric_constant": 8.66, "mean_born_charges_e": {"Al": 2.75, "Mg": 2.07, "O": -1.77, "Si": 3.11}}, "run_times": ["r²SCAN+rVV10 relaxation, perturbation theory with a field and Allen–Feldman sums in our DFT code (100 atoms): 369 s on 16 vCPUs (AMD EPYC)."]}